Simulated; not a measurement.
{"formula": "Cs4SnS4", "space_group": "P4_2/nmc", "property": "band gap", "method": {"name": "HSE06, without phonons or spin–orbit coupling, but for the values that name the coupling", "program": "dft", "known_error": "In our tests on 150 semiconductors to which it gave 1 to 4 eV, HSE06 missed the measured gap by 0.3 eV on average, and was up to about 1 eV too narrow in ionic ones."}, "notes": ["The change that spin–orbit coupling makes to the gap is from HSE06 made self-consistent with it."], "caution": "The crystal's structure or ground state is in some doubt; see the notes after the results.", "values": {"band_gap_eV": 3.51, "gap_type": "direct", "valence_top_at": "Γ", "conduction_bottom_at": "Γ", "least_direct_gap_eV": 3.51, "band_gap_with_spin_orbit_eV": 3.47, "least_direct_gap_with_spin_orbit_eV": 3.47}, "structure": {"origin_choice": 2, "cell": {"a": 9.628, "c": 7.36}, "sites": [["Cs", "8g", 0.25, 0.0299, 0.6022], ["Sn", "2a", 0.75, 0.25, 0.75], ["S", "8g", 0.25, 0.5434, 0.0671]], "relaxed_in": "r²SCAN+rVV10", "starting_structure": "a calculated one from the Alexandria database"}, "ground_state": {"method": "r²SCAN+rVV10", "program": "dft", "energy_above_hull_meV_per_atom": 14, "band_gap_eV": 2.86, "band_gap_with_spin_orbit_eV": 2.83, "magnetic_order": "none"}, "notes_on_the_results": {"notes": ["The remaining notes are on the crystal's structure and ground state.", "The crystal lies 14 meV per atom above another structure of this formula, one built by analogy with a form of Rb₄SnS₄, in space group P-43n."]}, "run_times": {"this_property": ["HSE06 single point with band energies (18 atoms, 3×3×3 k-mesh, bands at 6 k-points): 45 s on 32 vCPUs (Intel Xeon).", "HSE06 single point (18 atoms, 8 k-points): 16 s on 16 vCPUs (Intel Xeon).", "HSE06+SOC single point (18 atoms, 8 k-points): 90 s on 16 vCPUs (AMD EPYC).", "Together these used 52 vCPU-minutes."]}}